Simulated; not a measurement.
{"formula": "SrNi4Sb12", "space_group": "Im-3", "property": "Bader charges", "method": {"name": "r²SCAN, with Bader's analysis of the density", "program": "our DFT code", "known_error": "In our tests on over 100 crystals, our DFT code's and VASP's mean charges of an element differed by 0.01 e in the median, and by about 0.3 e at most, in perchlorates, where our DFT code's match a calculation with all the electrons."}, "notes": ["A Bader charge is not an oxidation state: in a salt it's usually smaller, and in an alloy it also counts how the atoms share the space.", "Our own script averages the atoms' charges, and gives any maximum of the density on a bond between two like atoms of a non-metal or metalloid to those atoms.", "Electrons between the atoms, as in an electride, count as an atom's unless the density has a maximum there.", "The values leave out spin–orbit coupling."], "values": {"mean_charges_e": {"Sr": 1.39, "Ni": -0.23, "Sb": -0.04}, "mean_basin_volumes_Å3": {"Sr": 19.4, "Ni": 14.2, "Sb": 27.1}}, "structure": {"cell": {"a": 9.291}, "sites": [["Sr", "2a", 0, 0, 0], ["Ni", "8c", 0.25, 0.25, 0.25], ["Sb", "24g", 0, 0.1613, 0.3394]], "relaxed_in": "r²SCAN", "starting_structure": "a calculated one from the Alexandria database"}, "ground_state": {"method": "r²SCAN", "program": "our DFT code", "energy_above_hull_meV_per_atom": 51, "magnetic_order": "none"}, "run_times": {"this_property": ["Our DFT code, r²SCAN single point with Bader charges (17 atoms, 6×6×6 k-mesh): 36 s on 4 vCPUs (Intel Xeon)."]}}